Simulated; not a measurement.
{"material": "amorphous Al₀.₇Mg₀.₃O₁.₃₅ on GaAs", "family": "amorphous insulators on silicon, germanium and other cubic channels", "design": {"channel": "GaAs", "host": "Al", "guest": "Mg", "share": 0.3, "nitrogen": 0}, "what": "one periodic stack of amorphous Al₀.₇Mg₀.₃O₁.₃₅ and GaAs(001), with two interfaces", "formula": "Al46Ga48Mg20As40O101", "method": "A stack is periodic, with two abrupt interfaces on GaAs(001), and has no native oxide, interlayer, hydrogen or fixed charge. Both of the channel's faces end in Ga. The insulator has just enough extra anions to take the electrons of the faces' cut bonds. The insulator was melted and quenched between the faces by the learned potential PET-MAD, with every mass set to 25 u, under restraints that keep the channel whole, its back bonds free of anions, the anions apart and the film unpolarised. Then r²SCAN relaxed it for up to about eight steps at one k-point, with the channel's inner planes held, and lined up the two sides by the potentials at their atoms. The insulator's edges are medians over 6 cells of the glass alone, which PET-MAD quenched and r²SCAN relaxed. They are from PBE0 with 1/ε∞ of exact exchange, in one snapshot of PET-MAD's zero-point and 300 K vibrations. The channel's edges are HSE06's at r²SCAN's lattice, with the valence edge raised as spin–orbit coupling raises r²SCAN's. The code is our DFT code, but for the channel's lattice and spin–orbit shift and the glass's ε∞, which are VASP's.", "check_against_measurements": {"summary": "This method failed its check, against internal photoemission from one group on 12 channels and photoemission from seven groups on silicon. Between channels, a change in the insulator's conduction edge over the channel's valence edge was 0.68 eV off (root mean square), where 0.5 was allowed and predicting no change gives 0.70. A change of insulator was 0.69 eV off for electrons, against 0.64, and 0.87 for holes, against 0.92. Without silica, both were about twice as far off as predicting no change. Against internal photoemission, the conduction edges of insulators other than silica lay 0.5 eV too low on silicon, on average, and 0.5 eV too high on germanium. Barriers for holes were 0.7 eV too high on average, and Al₂O₃'s and HfO₂'s on silicon 0.9 to 2.3 eV too high. Nine of the alloy channels weren't compared, SiGe among them. The channel's gap, which the barrier for electrons subtracts, is unchecked, as are the density, the permittivity and the bonds.", "properties": {}}, "caveats": ["The potential feels no long-range field, and it sets where the ions near the interface end up, and so the interface's dipole. Melting eight pairs again in r²SCAN moved their mean barriers by up to 0.7 eV, and the standard errors leave that out.", "A stack has a gap if r²SCAN gives it over 0.3 eV at its one k-point. The others are averaged in, and the mean is unsound if they are the majority.", "By our own rule, a cell is partly crystallised if its cations' strongest Bragg peak is over half a perfect crystal's. Glassy ones have 0.15 to 0.4 of it, and some lie between.", "The hybrid's gaps of these glasses can miss those of real films by about 2 eV either way. Silica's is 9.9 eV against a measured 8.9 (Afanas'ev and Stesmans, 2000)."], "against_photoemission": "This very pair wasn't compared. In the check's Al₂O₃ on GaAs, the insulator's conduction edge over the channel's valence edge is 0.12 eV below one group's measured value, and the barrier for holes is 1.19 eV above what follows from that group's gap of the insulator. This design may miss by another amount.", "this_stack": {"electron_barrier_ev": 2.337, "hole_barrier_ev": 3.388, "r2scan_gap_at_one_k_point_ev": 1.815}, "mean_of_all_stacks": {"electron_barrier_ev": 2.121, "hole_barrier_ev": 3.603, "percent_with_a_gap": 100.0}, "partly_crystallised": false, "strongest_bragg_peak_of_the_cations": 0.254, "mean_atom_of_the_channel_faces": {"bonds_to_insulator_anions": 1.938, "bonds_to_insulator_cations": 0.312, "bonds_along_the_face": 0.0, "share_with_under_four_bonds": 0.062}, "largest_force_left_ev_angstrom": 0.058, "quench_ps": 13.8, "structure_from_learned_potential": {"lattice_angstrom": [[11.336, 0.0, 0.0], [0.0, 11.336, 0.0], [0.0, 0.0, 31.43]], "sites_fractional": [["Ga", 0.9796, 0.9952, 0.4511], ["Ga", 0.28, 0.2646, 0.459], ["Ga", 0.992, 0.479, 0.441], ["Ga", 0.2604, 0.7813, 0.4553], ["Ga", 0.4898, 0.9715, 0.4496], ["Ga", 0.7777, 0.2505, 0.4512], ["Ga", 0.4976, 0.4771, 0.4517], ["Ga", 0.7669, 0.7607, 0.4431], ["As", 0.1419, 0.3657, 0.407], ["As", 0.3803, 0.1251, 0.41], ["As", 0.1261, 0.8833, 0.4076], ["As", 0.3739, 0.6252, 0.4122], ["As", 0.6339, 0.3682, 0.4077], ["As", 0.8781, 0.1237, 0.402], ["As", 0.6235, 0.869, 0.4025], ["As", 0.8797, 0.6219, 0.4015], ["Ga", 0.0052, 0.2501, 0.3602], ["Ga", 0.2522, 0.0043, 0.3622], ["Ga", 0.007, 0.7548, 0.3606], ["Ga", 0.2539, 0.5034, 0.362], ["Ga", 0.502, 0.2488, 0.3621], ["Ga", 0.7487, 0.0005, 0.3594], ["Ga", 0.4947, 0.7432, 0.3609], ["Ga", 0.7479, 0.4972, 0.3599], ["As", 0.125, 0.125, 0.3156], ["As", 0.375, 0.375, 0.3156], ["As", 0.125, 0.625, 0.3156], ["As", 0.375, 0.875, 0.3156], ["As", 0.625, 0.125, 0.3156], ["As", 0.875, 0.375, 0.3156], ["As", 0.625, 0.625, 0.3156], ["As", 0.875, 0.875, 0.3156], ["Ga", 0.0, 0.0, 0.2705], ["Ga", 0.25, 0.25, 0.2705], ["Ga", 0.0, 0.5, 0.2705], ["Ga", 0.25, 0.75, 0.2705], ["Ga", 0.5, 0.0, 0.2705], ["Ga", 0.75, 0.25, 0.2705], ["Ga", 0.5, 0.5, 0.2705], ["Ga", 0.75, 0.75, 0.2705], ["As", 0.125, 0.375, 0.2254], ["As", 0.375, 0.125, 0.2254], ["As", 0.125, 0.875, 0.2254], ["As", 0.375, 0.625, 0.2254], ["As", 0.625, 0.375, 0.2254], ["As", 0.875, 0.125, 0.2254], ["As", 0.625, 0.875, 0.2254], ["As", 0.875, 0.625, 0.2254], ["Ga", 0.0, 0.25, 0.1803], ["Ga", 0.25, 0.0, 0.1803], ["Ga", 0.0, 0.75, 0.1803], ["Ga", 0.25, 0.5, 0.1803], ["Ga", 0.5, 0.25, 0.1803], ["Ga", 0.75, 0.0, 0.1803], ["Ga", 0.5, 0.75, 0.1803], ["Ga", 0.75, 0.5, 0.1803], ["As", 0.125, 0.125, 0.1353], ["As", 0.375, 0.375, 0.1353], ["As", 0.125, 0.625, 0.1353], ["As", 0.375, 0.875, 0.1353], ["As", 0.625, 0.125, 0.1353], ["As", 0.875, 0.375, 0.1353], ["As", 0.625, 0.625, 0.1353], ["As", 0.875, 0.875, 0.1353], ["Ga", 0.9952, 0.0071, 0.0892], ["Ga", 0.2473, 0.2519, 0.0892], ["Ga", 0.9997, 0.5013, 0.0909], ["Ga", 0.2548, 0.7502, 0.0923], ["Ga", 0.501, 0.0061, 0.0885], ["Ga", 0.7458, 0.2478, 0.0876], ["Ga", 0.4959, 0.5044, 0.0891], ["Ga", 0.7544, 0.7477, 0.0923], ["As", 0.1221, 0.3823, 0.0438], ["As", 0.3791, 0.1408, 0.0409], ["As", 0.1309, 0.8776, 0.0507], ["As", 0.3794, 0.6416, 0.0432], ["As", 0.6115, 0.3725, 0.0447], ["As", 0.8734, 0.1276, 0.0377], ["As", 0.6402, 0.8757, 0.0463], ["As", 0.8814, 0.631, 0.0462], ["Ga", 0.9692, 0.2937, 0.9977], ["Ga", 0.2622, 0.9929, 0.0072], ["Ga", 0.0325, 0.7402, 0.0038], ["Ga", 0.2412, 0.5222, 0.0018], ["Ga", 0.4662, 0.2935, 0.9905], ["Ga", 0.7956, 0.947, 0.9983], ["Ga", 0.5345, 0.7456, 0.9996], ["Ga", 0.7415, 0.5061, 0.009], ["Al", 0.4159, 0.4266, 0.5346], ["O", 0.461, 0.0669, 0.6431], ["Al", 0.1749, 0.5709, 0.8131], ["Mg", 0.1867, 0.285, 0.6692], ["O", 0.5769, 0.6978, 0.6661], ["O", 0.1139, 0.2289, 0.8698], ["Mg", 0.7978, 0.5263, 0.6055], ["O", 0.8479, 0.4011, 0.9792], ["Al", 0.6499, 0.243, 0.6787], ["Al", 0.8928, 0.9376, 0.5936], ["Mg", 0.0033, 0.3761, 0.7545], ["Al", 0.1385, 0.7741, 0.8767], ["Al", 0.8338, 0.8404, 0.7619], ["Al", 0.3721, 0.6892, 0.7803], ["Al", 0.9151, 0.5894, 0.7896], ["O", 0.7374, 0.3604, 0.6961], ["O", 0.2526, 0.0755, 0.8091], ["Al", 0.2724, 0.3555, 0.7655], ["Al", 0.7313, 0.7367, 0.6647], ["Al", 0.7396, 0.9801, 0.8192], ["O", 0.8396, 0.4679, 0.7646], ["O", 0.0171, 0.0658, 0.4999], ["Mg", 0.4379, 0.9207, 0.5344], ["O", 0.5403, 0.2389, 0.9433], ["O", 0.0268, 0.5229, 0.4997], ["O", 0.4396, 0.5136, 0.5827], ["O", 0.7708, 0.9372, 0.5505], ["O", 0.216, 0.6983, 0.783], ["Al", 0.9161, 0.8941, 0.9252], ["Mg", 0.4368, 0.7947, 0.6896], ["O", 0.2073, 0.4413, 0.9203], ["O", 0.0206, 0.2621, 0.6455], ["Al", 0.7954, 0.4963, 0.7097], ["Al", 0.2876, 0.179, 0.5556], ["O", 0.1442, 0.6244, 0.8639], ["Mg", 0.4459, 0.4271, 0.8252], ["O", 0.0082, 0.7517, 0.6737], ["O", 0.3005, 0.2217, 0.9356], ["Mg", 0.6609, 0.8305, 0.582], ["O", 0.6124, 0.3959, 0.8081], ["O", 0.9538, 0.4571, 0.6971], ["Al", 0.1354, 0.1762, 0.8181], ["O", 0.1555, 0.9051, 0.7366], ["Mg", 0.1023, 0.7375, 0.7341], ["O", 0.9867, 0.7728, 0.9], ["Al", 0.2798, 0.5455, 0.5939], ["Mg", 0.9556, 0.1861, 0.8964], ["Mg", 0.7758, 0.1924, 0.6009], ["Mg", 0.8607, 0.8173, 0.5192], ["Al", 0.4214, 0.7088, 0.8722], ["O", 0.9287, 0.2302, 0.7302], ["O", 0.2923, 0.7875, 0.8914], ["O", 0.7896, 0.8084, 0.7079], ["Al", 0.503, 0.1565, 0.598], ["Mg", 0.497, 0.6646, 0.6072], ["Al", 0.6345, 0.857, 0.9085], ["O", 0.3745, 0.8778, 0.478], ["O", 0.3316, 0.6453, 0.6366], ["Al", 0.7026, 0.5069, 0.7905], ["O", 0.8273, 0.3524, 0.617], ["Mg", 0.4434, 0.3875, 0.626], ["Al", 0.3642, 0.4579, 0.9208], ["Al", 0.5364, 0.5811, 0.7044], ["O", 0.2187, 0.8693, 0.5904], ["O", 0.6799, 0.8748, 0.7824], ["O", 0.9076, 0.9674, 0.7348], ["O", 0.7607, 0.1144, 0.7917], ["O", 0.6373, 0.1215, 0.5736], ["O", 0.4404, 0.6281, 0.8255], ["O", 0.9767, 0.9731, 0.643], ["Al", 0.0574, 0.1054, 0.6286], ["Al", 0.9178, 0.8827, 0.6839], ["Al", 0.3722, 0.1228, 0.7799], ["O", 0.2159, 0.2122, 0.5082], ["Mg", 0.36, 0.944, 0.614], ["O", 0.9208, 0.5247, 0.9053], ["Al", 0.9774, 0.3686, 0.6062], ["O", 0.4032, 0.2857, 0.5691], ["Al", 0.9158, 0.421, 0.519], ["Al", 0.6872, 0.0582, 0.5262], ["Al", 0.9927, 0.9668, 0.8395], ["O", 0.5489, 0.5121, 0.508], ["O", 0.038, 0.2575, 0.9469], ["Mg", 0.6416, 0.2976, 0.8934], ["O", 0.9814, 0.8351, 0.5618], ["O", 0.1731, 0.1063, 0.6682], ["O", 0.1258, 0.6279, 0.9748], ["O", 0.3984, 0.367, 0.4798], ["O", 0.2567, 0.4229, 0.6308], ["Al", 0.8291, 0.4136, 0.9221], ["O", 0.2488, 0.3913, 0.7126], ["O", 0.6588, 0.5613, 0.7376], ["Al", 0.0353, 0.1604, 0.5419], ["O", 0.0027, 0.0955, 0.8069], ["Al", 0.1299, 0.7928, 0.5574], ["O", 0.5683, 0.9902, 0.5005], ["O", 0.3989, 0.2738, 0.7828], ["O", 0.815, 0.2781, 0.8967], ["O", 0.1415, 0.2824, 0.7783], ["O", 0.498, 0.8461, 0.8742], ["O", 0.1554, 0.6426, 0.5768], ["O", 0.267, 0.4885, 0.5366], ["Al", 0.3834, 0.9016, 0.9196], ["O", 0.9927, 0.3185, 0.5516], ["O", 0.7973, 0.4916, 0.5418], ["O", 0.931, 0.0999, 0.5831], ["O", 0.8702, 0.8966, 0.8176], ["O", 0.6316, 0.6164, 0.9808], ["Al", 0.4282, 0.2065, 0.9041], ["O", 0.9877, 0.5205, 0.6148], ["O", 0.1508, 0.1493, 0.5826], ["O", 0.0461, 0.513, 0.7927], ["O", 0.2905, 0.4753, 0.7997], ["O", 0.9541, 0.0126, 0.8918], ["O", 0.6643, 0.6484, 0.581], ["O", 0.3878, 0.0639, 0.5659], ["O", 0.8858, 0.37, 0.4673], ["O", 0.4526, 0.476, 0.6789], ["Mg", 0.606, 0.222, 0.7897], ["O", 0.5729, 0.1761, 0.7206], ["Mg", 0.1954, 0.7596, 0.6439], ["O", 0.4011, 0.8416, 0.7837], ["O", 0.7616, 0.9146, 0.9401], ["Al", 0.1719, 0.2856, 0.9186], ["O", 0.1196, 0.8834, 0.8389], ["O", 0.4191, 0.6566, 0.7289], ["O", 0.8798, 0.8685, 0.4623], ["Mg", 0.2316, 0.9009, 0.7924], ["Al", 0.1526, 0.5828, 0.5236], ["O", 0.667, 0.9763, 0.8677], ["O", 0.1723, 0.7312, 0.5039], ["O", 0.3484, 0.076, 0.7268], ["O", 0.2759, 0.9256, 0.9581], ["O", 0.941, 0.7215, 0.7637], ["O", 0.5466, 0.1882, 0.8585], ["Mg", 0.0813, 0.5572, 0.9177], ["Al", 0.8756, 0.2813, 0.679], ["O", 0.4226, 0.3641, 0.8827], ["O", 0.6877, 0.7109, 0.9009], ["O", 0.1578, 0.6062, 0.6874], ["O", 0.489, 0.834, 0.5852], ["O", 0.7353, 0.7045, 0.4981], ["Al", 0.4853, 0.065, 0.6976], ["O", 0.53, 0.9234, 0.7136], ["O", 0.4154, 0.0434, 0.8965], ["Al", 0.6108, 0.5927, 0.9252], ["O", 0.3022, 0.8824, 0.6698], ["Al", 0.8984, 0.1066, 0.7617], ["O", 0.5634, 0.2706, 0.6331], ["Al", 0.2313, 0.9932, 0.7009], ["Al", 0.5338, 0.9083, 0.7687], ["Al", 0.523, 0.0332, 0.8567], ["O", 0.7779, 0.1623, 0.6621], ["Al", 0.6778, 0.5865, 0.529], ["O", 0.9452, 0.8706, 0.9801], ["Al", 0.2913, 0.518, 0.679], ["O", 0.7542, 0.173, 0.4998], ["O", 0.7879, 0.8405, 0.6262], ["Mg", 0.8429, 0.658, 0.8797], ["O", 0.5045, 0.0439, 0.7982], ["O", 0.515, 0.84, 0.9508], ["Al", 0.0058, 0.5854, 0.6668], ["O", 0.7901, 0.6063, 0.8229], ["O", 0.6799, 0.4608, 0.9147], ["O", 0.3812, 0.4361, 0.9768], ["O", 0.8005, 0.5967, 0.6643], ["O", 0.4544, 0.5947, 0.9114]]}, "structure_after_r2scan": {"lattice_angstrom": [[11.336, 0.0, 0.0], [0.0, 11.336, 0.0], [0.0, 0.0, 31.43]], "sites_fractional": [["Ga", 0.9733, 0.9906, 0.4516], ["Ga", 0.2741, 0.2623, 0.4587], ["Ga", 0.9846, 0.475, 0.4412], ["Ga", 0.2534, 0.7766, 0.4551], ["Ga", 0.4833, 0.9667, 0.4494], ["Ga", 0.7708, 0.2461, 0.4514], ["Ga", 0.4913, 0.475, 0.4522], ["Ga", 0.7612, 0.7565, 0.4425], ["As", 0.1373, 0.3651, 0.4071], ["As", 0.3774, 0.123, 0.4101], ["As", 0.122, 0.882, 0.4077], ["As", 0.3702, 0.6233, 0.4124], ["As", 0.6294, 0.3672, 0.4082], ["As", 0.8749, 0.1218, 0.4022], ["As", 0.6198, 0.8678, 0.4022], ["As", 0.8768, 0.6197, 0.4013], ["Ga", 0.0026, 0.2484, 0.3604], ["Ga", 0.2503, 0.0024, 0.3623], ["Ga", 0.0051, 0.7532, 0.3607], ["Ga", 0.2515, 0.5016, 0.3621], ["Ga", 0.4997, 0.2468, 0.3623], ["Ga", 0.7469, 0.9987, 0.3595], ["Ga", 0.4923, 0.7412, 0.3609], ["Ga", 0.7452, 0.4947, 0.36], ["As", 0.125, 0.125, 0.3156], ["As", 0.375, 0.375, 0.3156], ["As", 0.125, 0.625, 0.3156], ["As", 0.375, 0.875, 0.3156], ["As", 0.625, 0.125, 0.3156], ["As", 0.875, 0.375, 0.3156], ["As", 0.625, 0.625, 0.3156], ["As", 0.875, 0.875, 0.3156], ["Ga", 0.0, 0.0, 0.2705], ["Ga", 0.25, 0.25, 0.2705], ["Ga", 0.0, 0.5, 0.2705], ["Ga", 0.25, 0.75, 0.2705], ["Ga", 0.5, 0.0, 0.2705], ["Ga", 0.75, 0.25, 0.2705], ["Ga", 0.5, 0.5, 0.2705], ["Ga", 0.75, 0.75, 0.2705], ["As", 0.125, 0.375, 0.2254], ["As", 0.375, 0.125, 0.2254], ["As", 0.125, 0.875, 0.2254], ["As", 0.375, 0.625, 0.2254], ["As", 0.625, 0.375, 0.2254], ["As", 0.875, 0.125, 0.2254], ["As", 0.625, 0.875, 0.2254], ["As", 0.875, 0.625, 0.2254], ["Ga", 0.0, 0.25, 0.1803], ["Ga", 0.25, 0.0, 0.1803], ["Ga", 0.0, 0.75, 0.1803], ["Ga", 0.25, 0.5, 0.1803], ["Ga", 0.5, 0.25, 0.1803], ["Ga", 0.75, 0.0, 0.1803], ["Ga", 0.5, 0.75, 0.1803], ["Ga", 0.75, 0.5, 0.1803], ["As", 0.125, 0.125, 0.1353], ["As", 0.375, 0.375, 0.1353], ["As", 0.125, 0.625, 0.1353], ["As", 0.375, 0.875, 0.1353], ["As", 0.625, 0.125, 0.1353], ["As", 0.875, 0.375, 0.1353], ["As", 0.625, 0.625, 0.1353], ["As", 0.875, 0.875, 0.1353], ["Ga", 0.9937, 0.0074, 0.0891], ["Ga", 0.2457, 0.2521, 0.0889], ["Ga", 0.9985, 0.5015, 0.0904], ["Ga", 0.253, 0.7515, 0.0919], ["Ga", 0.4995, 0.0064, 0.0884], ["Ga", 0.7452, 0.247, 0.0874], ["Ga", 0.4943, 0.5047, 0.0893], ["Ga", 0.7531, 0.7486, 0.0918], ["As", 0.117, 0.3786, 0.0433], ["As", 0.3769, 0.1394, 0.041], ["As", 0.1272, 0.8774, 0.0503], ["As", 0.3746, 0.6382, 0.0433], ["As", 0.6085, 0.3711, 0.0452], ["As", 0.8691, 0.1239, 0.0376], ["As", 0.6347, 0.8742, 0.0462], ["As", 0.8778, 0.6299, 0.0456], ["Ga", 0.9616, 0.2904, 0.9973], ["Ga", 0.2576, 0.9938, 0.0065], ["Ga", 0.0285, 0.7396, 0.0033], ["Ga", 0.2348, 0.5188, 0.0017], ["Ga", 0.4633, 0.2925, 0.9911], ["Ga", 0.7887, 0.9432, 0.9977], ["Ga", 0.5278, 0.7422, 0.0001], ["Ga", 0.7362, 0.5049, 0.0088], ["Al", 0.4063, 0.4223, 0.5345], ["O", 0.4464, 0.0614, 0.643], ["Al", 0.1586, 0.5616, 0.8128], ["Mg", 0.1732, 0.2783, 0.6688], ["O", 0.5589, 0.6914, 0.6662], ["O", 0.0991, 0.2241, 0.8685], ["Mg", 0.7848, 0.5189, 0.6056], ["O", 0.839, 0.3962, 0.9796], ["Al", 0.6353, 0.2338, 0.6787], ["Al", 0.8824, 0.9326, 0.5936], ["Mg", 0.9878, 0.3674, 0.7539], ["Al", 0.1257, 0.7656, 0.8763], ["Al", 0.8188, 0.8304, 0.7616], ["Al", 0.3561, 0.6806, 0.7803], ["Al", 0.8995, 0.5799, 0.7894], ["O", 0.7237, 0.3497, 0.6964], ["O", 0.2388, 0.0685, 0.8095], ["Al", 0.2573, 0.3473, 0.7649], ["Al", 0.7132, 0.7258, 0.6655], ["Al", 0.7253, 0.9712, 0.8188], ["O", 0.823, 0.459, 0.7645], ["O", 0.0077, 0.0603, 0.5008], ["Mg", 0.4272, 0.9166, 0.5342], ["O", 0.5286, 0.2332, 0.9434], ["O", 0.017, 0.5187, 0.4997], ["O", 0.4285, 0.5079, 0.5828], ["O", 0.7596, 0.9316, 0.5518], ["O", 0.2003, 0.6889, 0.7829], ["Al", 0.906, 0.8878, 0.925], ["Mg", 0.4195, 0.7869, 0.6897], ["O", 0.1965, 0.4343, 0.9209], ["O", 0.0062, 0.2548, 0.6456], ["Al", 0.7792, 0.4872, 0.7094], ["Al", 0.2751, 0.1742, 0.555], ["O", 0.1299, 0.6159, 0.8637], ["Mg", 0.4303, 0.4162, 0.8248], ["O", 0.9901, 0.7417, 0.6737], ["O", 0.2853, 0.2114, 0.9348], ["Mg", 0.6489, 0.8283, 0.5841], ["O", 0.5987, 0.3862, 0.8093], ["O", 0.9387, 0.4532, 0.6974], ["Al", 0.1202, 0.1682, 0.817], ["O", 0.1414, 0.8982, 0.737], ["Mg", 0.0859, 0.7323, 0.7341], ["O", 0.976, 0.7654, 0.9007], ["Al", 0.2676, 0.5397, 0.5935], ["Mg", 0.942, 0.18, 0.8956], ["Mg", 0.7604, 0.1877, 0.6008], ["Mg", 0.8486, 0.8132, 0.5191], ["Al", 0.4075, 0.7, 0.872], ["O", 0.9142, 0.2211, 0.7296], ["O", 0.2788, 0.7788, 0.8918], ["O", 0.7722, 0.793, 0.709], ["Al", 0.4894, 0.1499, 0.5977], ["Mg", 0.4832, 0.6602, 0.6068], ["Al", 0.6233, 0.8501, 0.9085], ["O", 0.3674, 0.8735, 0.4771], ["O", 0.3175, 0.6397, 0.6358], ["Al", 0.6869, 0.4979, 0.7906], ["O", 0.8143, 0.3454, 0.6173], ["Mg", 0.4304, 0.3807, 0.6256], ["Al", 0.3534, 0.4514, 0.921], ["Al", 0.5201, 0.5735, 0.7044], ["O", 0.2059, 0.864, 0.5899], ["O", 0.6645, 0.8653, 0.7827], ["O", 0.8885, 0.9574, 0.7332], ["O", 0.7466, 0.1049, 0.7911], ["O", 0.6238, 0.1147, 0.5733], ["O", 0.4247, 0.6189, 0.8255], ["O", 0.9653, 0.9646, 0.6428], ["Al", 0.0443, 0.0982, 0.6287], ["Al", 0.8946, 0.8717, 0.6816], ["Al", 0.3578, 0.115, 0.7799], ["O", 0.2088, 0.2073, 0.5069], ["Mg", 0.3453, 0.9392, 0.6141], ["O", 0.9081, 0.5183, 0.9062], ["Al", 0.964, 0.3624, 0.6066], ["O", 0.3918, 0.2802, 0.5685], ["Al", 0.9053, 0.4172, 0.519], ["Al", 0.6772, 0.0528, 0.5263], ["Al", 0.9788, 0.9584, 0.8388], ["O", 0.5393, 0.5103, 0.5084], ["O", 0.0254, 0.2527, 0.946], ["Mg", 0.6276, 0.2932, 0.8921], ["O", 0.9692, 0.8291, 0.5617], ["O", 0.1598, 0.0994, 0.6679], ["O", 0.1187, 0.6231, 0.9751], ["O", 0.3917, 0.365, 0.4793], ["O", 0.243, 0.4172, 0.6302], ["Al", 0.8166, 0.4064, 0.9224], ["O", 0.235, 0.3847, 0.712], ["O", 0.6409, 0.5509, 0.7379], ["Al", 0.0207, 0.1552, 0.5427], ["O", 0.9885, 0.086, 0.8057], ["Al", 0.1179, 0.7874, 0.5569], ["O", 0.5598, 0.9839, 0.5005], ["O", 0.3838, 0.2661, 0.7825], ["O", 0.8013, 0.2719, 0.8968], ["O", 0.1266, 0.2732, 0.7769], ["O", 0.4847, 0.8364, 0.8752], ["O", 0.143, 0.6371, 0.576], ["O", 0.2579, 0.4849, 0.5359], ["Al", 0.3735, 0.8921, 0.9197], ["O", 0.9792, 0.3132, 0.5518], ["O", 0.7861, 0.4875, 0.5417], ["O", 0.9182, 0.0944, 0.5835], ["O", 0.8559, 0.8883, 0.8173], ["O", 0.623, 0.6121, 0.9814], ["Al", 0.4155, 0.1982, 0.9046], ["O", 0.9747, 0.514, 0.6153], ["O", 0.1382, 0.1448, 0.5823], ["O", 0.0296, 0.5024, 0.7931], ["O", 0.2738, 0.4652, 0.8], ["O", 0.9417, 0.0058, 0.8911], ["O", 0.6534, 0.6473, 0.5808], ["O", 0.375, 0.0588, 0.5657], ["O", 0.878, 0.3665, 0.467], ["O", 0.4378, 0.4688, 0.6784], ["Mg", 0.5931, 0.2132, 0.7886], ["O", 0.5577, 0.1676, 0.7204], ["Mg", 0.1807, 0.7531, 0.6432], ["O", 0.3866, 0.8323, 0.7842], ["O", 0.7517, 0.9072, 0.9401], ["Al", 0.1593, 0.2786, 0.9173], ["O", 0.1053, 0.8746, 0.8386], ["O", 0.4017, 0.6477, 0.7287], ["O", 0.8719, 0.8652, 0.4623], ["Mg", 0.2177, 0.8936, 0.7924], ["Al", 0.1433, 0.5786, 0.523], ["O", 0.6533, 0.9681, 0.8675], ["O", 0.1639, 0.7269, 0.5034], ["O", 0.3333, 0.0678, 0.727], ["O", 0.2697, 0.9147, 0.9598], ["O", 0.9271, 0.713, 0.7646], ["O", 0.5321, 0.1804, 0.8589], ["Mg", 0.0696, 0.55, 0.918], ["Al", 0.8601, 0.2712, 0.6787], ["O", 0.4105, 0.3568, 0.8831], ["O", 0.6769, 0.7039, 0.9013], ["O", 0.1461, 0.6003, 0.6874], ["O", 0.4767, 0.8302, 0.5855], ["O", 0.7265, 0.6996, 0.497], ["Al", 0.4696, 0.0565, 0.6976], ["O", 0.5132, 0.915, 0.7139], ["O", 0.405, 0.0347, 0.8977], ["Al", 0.5992, 0.5871, 0.9258], ["O", 0.2864, 0.8759, 0.6696], ["Al", 0.8834, 0.0963, 0.7604], ["O", 0.5507, 0.264, 0.6327], ["Al", 0.2154, 0.9862, 0.701], ["Al", 0.5188, 0.8995, 0.7688], ["Al", 0.5095, 0.0261, 0.8568], ["O", 0.7625, 0.1533, 0.6615], ["Al", 0.6683, 0.5845, 0.529], ["O", 0.9379, 0.8692, 0.9802], ["Al", 0.2781, 0.5113, 0.6787], ["O", 0.7454, 0.1676, 0.4999], ["O", 0.7767, 0.8368, 0.6294], ["Mg", 0.8305, 0.6499, 0.8794], ["O", 0.4898, 0.0357, 0.7983], ["O", 0.5069, 0.8354, 0.9516], ["Al", 0.9961, 0.5776, 0.6671], ["O", 0.7752, 0.5968, 0.823], ["O", 0.6672, 0.4541, 0.9162], ["O", 0.3724, 0.4304, 0.977], ["O", 0.7756, 0.5844, 0.6637], ["O", 0.4427, 0.5885, 0.9121]]}, "definitions": "The barrier for holes is the channel's valence edge less the insulator's, and that for electrons is the insulator's conduction edge less the channel's. By our own rule, the glass's valence edge passes over one filled level for every 20 anions, which in oxides usually puts it 0.2 to 0.7 eV under the highest, and with nitrogen can put it further. Its conduction edge passes over up to as many empty levels that are spread over fewer than ten atoms.", "run_times": ["r²SCAN and HSE06 on the channel's crystal in our DFT code (8 atoms): 46 s on 16 vCPUs (Intel Xeon).", "melt, quench and vibrations of the glass with PET-MAD, 6 runs (127 atoms): 1,155 to 2,069 s each on 4 vCPUs (AMD EPYC, Intel Xeon).", "r²SCAN relaxation of the glass in our DFT code, 6 runs (127 atoms): 81 to 301 s each on 16 vCPUs (AMD EPYC, Intel Xeon).", "levels of the glass in our DFT code, once with HSE06 and twice with dielectric-dependent PBE0, 6 runs (127 atoms): 262 to 543 s each on 16 vCPUs (Intel Xeon).", "melt and quench of the insulator on the channel with PET-MAD, 10 runs (255 atoms): 782 to 1,379 s each on 16 vCPUs (AMD EPYC, Intel Xeon).", "r²SCAN relaxation of the stack in our DFT code, 10 runs (255 atoms): 209 to 495 s each on 16 vCPUs (Intel Xeon)."]}